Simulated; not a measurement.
{"formula": "Ca4ZnO5", "space_group": "I4", "property": "phonon spectrum", "method": {"name": "harmonic phonons by finite displacements in r²SCAN", "program": "The DFT code for the forces and phonopy 4.13 for the interpolation, with our own scripts for the force constants and sums", "known_error": "In our tests of r²SCAN on insulators without moments, the highest optical frequency at Γ, without any longitudinal shift, was typically 1.3% from the measured one (91 crystals) and the entropy at 298 K 1.2% (62), with nine in ten within about 6 and 4%, but one soft polar mode was 30% too low."}, "notes": ["The force constants are from frozen waves at 8 distinct wavevectors, on a superlattice that is at least 14 Å across.", "The LO–TO splitting is from Born charges and ε∞ found by perturbation theory with r²SCAN.", "The optical frequencies at Γ are without the shift of the longitudinal modes.", "The sums over the modes are given whether or not the crystal survives to each temperature, and leave out anharmonicity and thermal expansion.", "An instability between the calculated wavevectors could be missed, as could a weak one to a uniform strain.", "The Debye temperature is that of a Debye spectrum with the same mean frequency, and can lie far from the usual one, which rests on the sound waves.", "The dispersion's lines are in the reciprocal axes of the conventional cell, and run from Γ up to the wave that doubles the primitive cell. A point with * is interpolated, which is least sure for the lowest branches, and can make a real mode imaginary. At ζ = 0 the longitudinal modes have their shift for that direction.", "Wavevectors q are in the reciprocal axes of the conventional cell. After ≡ comes the shortest equivalent one.", "The remaining notes are on the crystal's structure and ground state.", "The gap in r²SCAN is typically 20 to 30% too narrow, by our tests."], "values": {"has_imaginary_modes": false, "highest_frequency_cm-1": 580, "optical_frequencies_at_gamma_cm-1": [102, 102, 168, 197, 222, 227, 239, 243, 243, 244, 244, 272, 298, 298, 301, 311, 346, 347, 347, 352, 376, 393, 393, 399, 443, 443, 453], "highest_longitudinal_frequency_at_gamma_cm-1": 580, "frequencies_at_zone_boundary_cm-1": {"q = (1/2, 0, 1/2)": [82, 84, 93, 153, 170, 178, 191, 197, 201, 207, 242, 245, 256, 261, 284, 290, 303, 320, 345, 356, 357, 368, 370, 377, 398, 440, 449, 489, 503, 514], "q = (1/2, 1/2, 0)": [83, 112, 113, 124, 135, 172, 182, 198, 206, 218, 226, 233, 256, 275, 278, 287, 298, 298, 320, 329, 335, 361, 363, 375, 385, 410, 419, 433, 530, 540], "q = (0, 0, 1) ≡ (1, 0, 0)": [94, 94, 142, 155, 168, 169, 169, 175, 188, 188, 223, 238, 238, 268, 288, 288, 290, 303, 316, 328, 328, 330, 364, 386, 386, 402, 454, 491, 491, 493]}, "dispersion_cm-1": {"(ζ, 0, 0)": {"ζ = 0": [0, 0, 0, 102, 133, 168, 197, 222, 227, 239, 243, 243, 244, 272, 275, 298, 301, 311, 343, 346, 347, 352, 364, 376, 393, 399, 436, 443, 453, 580], "ζ = 1/2*": [78, 91, 104, 120, 154, 165, 184, 192, 209, 223, 223, 241, 247, 269, 282, 291, 302, 303, 324, 335, 340, 344, 365, 380, 395, 407, 416, 451, 490, 555], "ζ = 1": [94, 94, 142, 155, 168, 169, 169, 175, 188, 188, 223, 238, 238, 268, 288, 288, 290, 303, 316, 328, 328, 330, 364, 386, 386, 402, 454, 491, 491, 493]}, "(ζ, ζ, 0)": {"ζ = 0": [0, 0, 0, 102, 133, 168, 197, 222, 227, 239, 243, 243, 244, 272, 275, 298, 301, 311, 343, 346, 347, 352, 364, 376, 393, 399, 436, 443, 453, 580], "ζ = 1/4*": [58, 67, 105, 107, 141, 161, 192, 199, 208, 223, 239, 241, 264, 268, 280, 293, 304, 305, 327, 335, 348, 358, 364, 372, 394, 399, 422, 440, 489, 568], "ζ = 1/2": [83, 112, 113, 124, 135, 172, 182, 198, 206, 218, 226, 233, 256, 275, 278, 287, 298, 298, 320, 329, 335, 361, 363, 375, 385, 410, 419, 433, 530, 540]}, "(0, 0, ζ)": {"ζ = 0": [0, 0, 0, 102, 102, 169, 197, 222, 227, 239, 243, 243, 244, 244, 298, 298, 299, 311, 344, 346, 347, 347, 376, 393, 393, 398, 443, 443, 453, 557], "ζ = 1/2*": [82, 85, 95, 140, 141, 183, 199, 201, 202, 208, 229, 232, 262, 265, 267, 318, 321, 333, 341, 346, 348, 362, 373, 386, 394, 446, 479, 482, 487, 490], "ζ = 1": [94, 94, 142, 155, 168, 169, 169, 175, 188, 188, 223, 238, 238, 268, 288, 288, 290, 303, 316, 328, 328, 330, 364, 386, 386, 402, 454, 491, 491, 493]}}, "density_of_states": {"bin_width_cm-1": 40, "percent_of_modes": [0, 1, 9, 5, 11, 11, 11, 11, 13, 11, 5, 5, 4, 2, 0]}, "mean_frequency_cm-1": 287, "mean_frequency_by_element_cm-1": {"Ca": 246, "Zn": 126, "O": 351}, "debye_temperature_of_the_mean_frequency_K": 550, "widest_gap_cm-1": 0, "zero_point_energy_meV_per_atom": 53.3, "vibrational_free_energy_meV_per_atom": {"50 K": 53, "100 K": 52, "200 K": 42, "298 K": 24, "600 K": -71, "1000 K": -255}, "vibrational_entropy_J_per_K_mol_atoms": {"50 K": 1.1, "100 K": 4.8, "200 K": 14.0, "298 K": 21.7, "600 K": 37.5, "1000 K": 49.9}, "isochoric_heat_capacity_J_per_K_mol_atoms": {"50 K": 2.7, "100 K": 8.9, "200 K": 17.5, "298 K": 21.0, "600 K": 23.8, "1000 K": 24.5}, "isochoric_specific_heat_at_298_K_J_per_g_K": 0.686, "mean_on_site_force_constant_N_per_m": {"Ca": 160, "Zn": 84, "O": 127}, "rms_displacement_along_one_axis_at_298_K_Å": {"Ca": 0.072, "Zn": 0.107, "O": 0.084}, "rms_displacement_along_one_axis_at_0_K_Å": {"Ca": 0.044, "Zn": 0.05, "O": 0.059}, "rms_displacement_by_axis_at_298_K_Å": {"Ca": {"c": 0.074, "perpendicular to c": 0.071}, "Zn": {"c": 0.09, "perpendicular to c": 0.114}, "O": {"c": 0.083, "perpendicular to c": 0.085}}}, "structure": {"cell": {"a": 7.385, "c": 4.776}, "sites": [["Ca", "8c", 0.1011, 0.2965, 0], ["Zn", "2a", 0, 0, 0.4659], ["O", "2a", 0, 0, 0.0358], ["O", "8c", 0.0942, 0.2891, 0.5036]], "relaxed_in": "r²SCAN", "starting_structure": "a calculated one from the Alexandria database"}, "ground_state": {"method": "r²SCAN", "program": "dft", "energy_above_hull_meV_per_atom": 61, "magnetic_order": "none"}, "notes_on_the_results": {"notes": ["The zone's boundary is listed only where a wave doubles the cell. The softest mode there has 79% of its kinetic energy on Zn and 12% on O. Zn moves furthest.", "The spectrum has no gap wider than 6 cm⁻¹."]}, "run_times": {"this_property": ["r²SCAN single point, 17 runs (10 atoms, 192 k-points): 16 to 27 s each on 4 vCPUs, summing to 6.2 min.", "r²SCAN single point, 126 runs: from 8 s (20 atoms, 96 k-points) to 82 s (60 atoms, 32 k-points) on 16 vCPUs, summing to 48 min.", "r²SCAN DFPT permittivity and Born charges with their ground state (10 atoms, 81 k-points, further k-points of its own for the field's response): 9 s on 16 vCPUs (AMD EPYC).", "phonopy, phonon spectrum and thermal properties from given force constants (10 atoms): 4 s on 4 vCPUs (Intel Xeon).", "phonopy, phonon density of states from given force constants (10 atoms): 3 s on 4 vCPUs (Intel Xeon).", "phonopy, phonon dispersion from given force constants (10 atoms): 2 s on 4 vCPUs (Intel Xeon).", "Together these used 13 vCPU-hours."]}}